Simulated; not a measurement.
{"formula": "Cs3TlO2", "space_group": "Pmmn", "property": "electric field gradients and quadrupole couplings", "method": {"name": "r²SCAN+rVV10", "program": "dft", "known_error": "In our tests on 74 crystals, 83 quadrupole couplings of various elements lay typically 10% from the measured ones, and within 25% four times in five, though small ones can be far off."}, "notes": ["The gradients are for atoms at rest. Vzz is the tensor's principal value of largest size. A coupling is the size of eQVzz/h, for the isotope's tabulated quadrupole moment Q (Stone, IAEA, INDC(NDS)-0833, 2021). A site's number counts its element's sites in the structure's order.", "Spin–orbit coupling is left out, which can move the gradients at and beside Tl. In our tests it moved some heavy elements' by next to nothing, and Bi's in Bi₂Se₃ by over half.", "We haven't compared a gradient at Tl with measurement, so the known error doesn't cover it."], "caution": "Some of these results are doubtful; see the notes after them.", "structure": {"origin_choice": 2, "cell": {"a": 4.216, "b": 12.99, "c": 6.752}, "sites": [["Cs", "2a", 0.25, 0.25, 0.1143], ["Cs", "4e", 0.25, 0.5019, 0.7537], ["Tl", "2b", 0.25, 0.75, 0.3314], ["O", "4e", 0.25, 0.6254, 0.1072]], "relaxed_in": "r²SCAN+rVV10", "starting_structure": "a calculated one from the Alexandria database"}, "values": {"sites": {"Cs1": {"Vzz_1e21_V_per_m2": -9.93, "asymmetry": 0.62, "isotope": "133Cs", "quadrupole_coupling_size_MHz": 0.823, "highest_NQR_line_MHz": 0.169}, "Cs2": {"Vzz_1e21_V_per_m2": -4.65, "asymmetry": 0.99, "isotope": "133Cs", "quadrupole_coupling_size_MHz": 0.386, "highest_NQR_line_MHz": 0.074}, "Tl": {"Vzz_1e21_V_per_m2": 69.2, "asymmetry": 0.36}, "O": {"Vzz_1e21_V_per_m2": 5.06, "asymmetry": 0.7, "Vzz_axis": "towards a neighbouring Tl", "isotope": "17O", "quadrupole_coupling_size_MHz": 3.13, "highest_NQR_line_MHz": 0.87}}}, "ground_state": {"method": "r²SCAN+rVV10", "program": "dft", "energy_above_hull_meV_per_atom": 0, "magnetic_order": "none"}, "notes_on_the_results": {"notes": ["By Löwdin's projections, O's p orbital along the axis of Vzz holds 1.54 electrons, and the two across it 1.67 each on average. These counts move charge from anions to cations, so they compare only between sites with like neighbours, and to about 0.03 electron. In our tests an imbalance of under 0.2 electron followed the gradient poorly.", "Where the asymmetry is near 1, Vzz's sign and axis say little.", "The remaining notes are on the crystal's structure and ground state.", "The crystal's relaxation began in space group P-1 with 12 atoms in the primitive cell, and ended within 0.03 Å of the higher symmetry of space group Pmmn.", "An estimate puts this formula's other structure higher. It rests on a stored DFT result in the DFT code's r²SCAN, shifted by a fit to the scale of the DFT code's r²SCAN+rVV10. Only the shift depends on a structure that a learned potential relaxed.", "At its size, the gap in r²SCAN+rVV10 is typically 20 to 40% too narrow, by our tests, and can be under half the real one."]}, "run_times": {"this_property": ["r²SCAN+rVV10 single point with electric field gradients (12 atoms, 96 k-points): 19 s on 16 vCPUs (Intel Xeon).", "r²SCAN+rVV10 single point (12 atoms, 96 k-points): 21 s on 16 vCPUs (Intel Xeon).", "Together these used 11 vCPU-minutes."]}}